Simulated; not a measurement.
{"material": "amorphous SiO₂/largely crystalline HfO₂ with an oxide layer of 75% Ce and 25% Ac", "family": "dipole layers between amorphous silica and largely crystalline hafnia", "design": {"dopant": "Ac", "codopant": "Ce", "share": 75}, "added_cations_1e14_per_cm2": {"Ac": 1.81, "Ce": 5.44}, "method": "Learned potentials made this structure. NEP89 quenched the two films, and PET-MAD relaxed them, and then, with every mass set to 25 u, melted the middle of the stack at 5000 K, held it at 3200 K for 4.5 ps, cooled it to 1400 K in 9 ps and then to 100 K, and relaxed it. r²SCAN at 500 eV (PAW, Γ point, dipole correction) then relaxed it for up to 12 steps, towards 0.12 eV/Å. Atoms tagged 0 stayed where the potentials put them, and those tagged 2 moved as one body. The undoped stacks' and crystalline oxides' values were calculated beforehand in the DFT code, with the same PAW files. A threshold shift is the vacuum step of a blank, which is the same stack with a layer of HfO₂, less this stack's.", "check_against_measurements": "This method missed its check: for six elements, differences between mean shifts were 0.32 V off, where 0.25 was allowed and predicting no change gives 0.44. That supports a large change's direction, and not its size. The other quantities are unchecked. No measured shift was compared for Ac. No measured shift was compared for Ce.", "limits": "There is no silicon channel, gate metal or fixed charge, and the layer was put at the interface by hand. The potentials have no explicit long-range electrostatics. PET-MAD's energies favour large dipoles more than r²SCAN's do, so it probably exaggerates differences between layers. The slab's free faces can set its gap. The melt's height is fixed by an assumed volume for each oxide, which the added thickness mostly repeats.", "note": "This is one small glass. Its step scatters from glass to glass by 0.6 to 1.2 V, depending on the layer, so only the mean of many is a prediction. A state's shares are as the DFT code divides it among the atoms, and another division would give other shares.", "zero_of_the_shifts": "The blank only adds HfO₂ to HfO₂, which should shift nothing, yet its vacuum step lies 0.26 ± 0.05 V from that of the stack with no layer, for an unknown cause. So the zero of these shifts is unsure by about that much, and those from the blank were mostly more negative than the measured ones.", "threshold_shift_of_all_cells_V": {"mean": -0.595, "standard_error": 0.069, "cells": 121, "mean_from_the_stack_with_no_layer": -0.328}, "r2SCAN": {"vacuum_step_hafnia_less_silica_eV": -1.2, "slab_gap_eV": 1.204, "highest_filled_state_shares": {"O": 0.93, "Si": 0.04, "Hf": 0.0, "Ce": 0.03, "Ac": 0.0}, "lowest_empty_state_shares": {"O": 0.04, "Si": 0.0, "Hf": 0.0, "Ce": 0.95, "Ac": 0.0}, "threshold_shift_V": -0.196, "largest_force_left_eV_per_angstrom": 0.212, "dopants": {"Ac": {"effective_coordination_number": 5.25, "oxygen_bond_angstrom": 2.489, "share_of_its_oxygens_on_Si": 0.4, "share_of_its_oxygens_on_Hf": 0.7}, "Ce": {"effective_coordination_number": 5.4, "oxygen_bond_angstrom": 2.24, "share_of_its_oxygens_on_Si": 0.39, "share_of_its_oxygens_on_Hf": 0.54}}, "Si_O_Si_bridges": 41, "oxygens_on_one_Si": 14, "O_O_bonds": 0}, "structure_from_the_learned_potentials": {"cell_angstrom": [10.5, 10.5, 30.0], "elements": "O O Si O Si O O O O O Si Si O O O O O O O Si O O Si O O O O O Si O O O O Si O Si O Si O O Si O O O Si O O O Si O Si Si Si Si Si O O O O O O O O O Si Si Si Si O Si O Si O O O Hf O O O O O O O Hf Hf O O O O O Hf Hf O O O O O O Hf Hf O O Hf O Hf O O Hf Hf O Hf Hf O O Hf O Hf O O Hf O O O O O O Hf O Hf O O Hf O O O Hf O Hf Hf O O Hf Hf O O Ce O O O Ac O O O O Ce Ce O O O O O Ce Ce Ac Ce O O", "tags": "11101100100001111100010011001010101110101001101101000000001100000111111121221212111222211121221111211111122112211222122221212222112211121122211211111111111111111111111", "positions_angstrom": [[10.192, 3.65, 12.644], [10.423, 4.319, 9.931], [1.425, 0.729, 9.551], [2.556, 7.418, 8.887], [3.74, 1.948, 11.497], [0.47, 3.584, 17.443], [2.048, 0.667, 8.06], [3.734, 3.728, 6.126], [1.371, 9.639, 10.058], [0.396, 8.59, 7.842], [4.088, 7.032, 8.537], [5.14, 9.681, 7.008], [4.251, 5.845, 7.449], [9.034, 3.213, 14.832], [3.814, 0.939, 12.787], [6.662, 3.042, 12.728], [0.068, 7.359, 10.023], [9.394, 5.921, 11.81], [7.866, 5.01, 7.738], [4.957, 4.532, 6.811], [5.914, 10.472, 8.209], [8.063, 1.926, 11.019], [1.022, 4.642, 8.7], [4.654, 8.32, 7.747], [5.236, 1.919, 10.764], [8.293, 10.437, 9.38], [7.579, 8.41, 8.038], [7.849, 2.363, 8.477], [10.456, 3.802, 14.304], [9.134, 9.117, 5.966], [1.358, 7.66, 14.604], [1.551, 3.405, 7.788], [6.873, 4.035, 10.168], [1.189, 8.236, 9.191], [1.893, 0.249, 14.504], [9.116, 7.228, 10.878], [6.235, 8.897, 10.308], [7.139, 3.821, 8.557], [1.41, 5.508, 12.018], [9.204, 5.132, 5.594], [0.05, 4.837, 11.51], [6.347, 9.361, 5.932], [3.873, 10.435, 6.335], [2.36, 5.014, 9.6], [3.479, 10.488, 14.077], [7.524, 7.031, 5.851], [5.567, 6.783, 12.087], [2.484, 1.474, 10.54], [2.306, 0.413, 6.476], [3.61, 3.448, 12.055], [7.704, 5.474, 6.189], [7.001, 9.549, 9.032], [0.225, 5.644, 5.982], [2.143, 3.384, 6.246], [7.676, 8.526, 6.413], [5.615, 3.677, 8.028], [6.231, 4.824, 5.782], [2.024, 1.841, 5.743], [4.993, 6.614, 9.773], [10.394, 1.39, 9.586], [0.423, 7.21, 5.526], [0.58, 5.734, 7.576], [1.295, 9.807, 5.811], [1.266, 4.502, 5.418], [0.193, 8.676, 6.251], [6.199, 7.298, 10.732], [6.566, 2.781, 11.154], [8.748, 1.454, 9.559], [7.681, 6.822, 10.21], [2.984, 7.614, 14.512], [0.18, 8.445, 20.171], [1.129, 1.287, 15.493], [9.232, 6.864, 22.748], [2.165, 5.398, 18.78], [7.482, 9.616, 24.521], [5.735, 8.328, 24.142], [4.007, 10.322, 20.801], [2.236, 4.344, 22.558], [8.692, 5.708, 16.401], [3.986, 1.934, 24.58], [0.361, 3.098, 20.369], [5.568, 7.752, 19.179], [6.384, 4.139, 15.526], [9.238, 3.085, 24.146], [0.484, 0.5, 23.047], [5.74, 4.336, 22.561], [0.488, 1.934, 24.575], [0.834, 7.2, 17.286], [8.984, 0.423, 18.814], [8.744, 3.16, 18.618], [9.233, 8.328, 24.14], [9.185, 9.733, 20.449], [3.979, 9.618, 24.516], [7.483, 7.176, 24.568], [2.626, 2.795, 19.059], [6.605, 5.072, 18.462], [4.037, 5.09, 20.829], [8.301, 8.18, 17.708], [7.484, 5.745, 23.042], [7.278, 1.713, 19.177], [7.38, 0.347, 20.907], [7.441, 5.626, 20.902], [5.849, 9.419, 20.362], [0.442, 0.34, 20.927], [2.077, 9.584, 20.419], [3.981, 7.178, 24.568], [3.984, 4.373, 24.513], [2.176, 4.212, 20.412], [8.495, 2.008, 13.249], [0.479, 9.619, 24.512], [3.982, 5.747, 23.042], [10.164, 6.909, 15.746], [9.33, 5.885, 19.127], [7.488, 1.932, 24.582], [3.984, 0.5, 23.054], [0.486, 4.375, 24.509], [7.544, 6.938, 18.97], [5.738, 9.586, 22.563], [2.234, 6.866, 22.744], [5.738, 3.082, 24.148], [2.237, 1.614, 22.759], [7.698, 8.344, 20.46], [5.734, 6.86, 22.751], [2.568, 7.855, 19.567], [2.231, 9.59, 22.558], [9.236, 4.339, 22.558], [2.237, 3.086, 24.144], [5.737, 1.611, 22.766], [7.747, 4.115, 16.953], [5.401, 2.594, 19.449], [9.234, 1.615, 22.762], [7.485, 0.497, 23.055], [4.28, 2.794, 16.729], [0.598, 5.551, 20.934], [7.526, 3.067, 20.753], [2.233, 8.33, 24.137], [5.973, 0.046, 18.712], [5.893, 4.32, 20.382], [0.483, 5.749, 23.036], [7.488, 4.372, 24.516], [9.228, 9.59, 22.561], [9.181, 4.263, 20.391], [0.672, 6.783, 19.199], [0.484, 7.179, 24.564], [0.444, 5.187, 14.891], [5.64, 2.374, 15.015], [8.975, 8.565, 11.705], [1.142, 2.742, 14.709], [9.916, 0.762, 13.118], [8.185, 10.112, 16.314], [7.04, 1.999, 17.078], [7.301, 0.977, 14.404], [9.35, 8.507, 14.904], [2.124, 0.136, 18.773], [4.01, 1.276, 18.132], [2.31, 4.055, 16.737], [2.079, 1.625, 16.757], [3.433, 6.292, 13.71], [3.625, 7.965, 15.976], [10.278, 0.786, 16.182], [4.466, 0.411, 15.271], [0.442, 1.767, 18.565], [3.789, 7.058, 17.878], [0.278, 9.162, 12.984], [3.494, 5.569, 11.665], [3.873, 5.403, 16.718], [3.385, 8.948, 13.574]]}, "structure_after_r2SCAN": {"cell_angstrom": [10.5, 10.5, 30.0], "elements": "O O Si O Si O O O O O Si Si O O O O O O O Si O O Si O O O O O Si O O O O Si O Si O Si O O Si O O O Si O O O Si O Si Si Si Si Si O O O O O O O O O Si Si Si Si O Si O Si O O O Hf O O O O O O O Hf Hf O O O O O Hf Hf O O O O O O Hf Hf O O Hf O Hf O O Hf Hf O Hf Hf O O Hf O Hf O O Hf O O O O O O Hf O Hf O O Hf O O O Hf O Hf Hf O O Hf Hf O O Ce O O O Ac O O O O Ce Ce O O O O O Ce Ce Ac Ce O O", "tags": "11101100100001111100010011001010101110101001101101000000001100000111111121221212111222211121221111211111122112211222122221212222112211121122211211111111111111111111111", "positions_angstrom": [[10.283, 3.625, 12.551], [10.422, 4.334, 9.903], [1.455, 0.733, 9.549], [2.556, 7.418, 8.887], [3.84, 1.895, 11.445], [0.616, 3.435, 17.187], [2.048, 0.667, 8.06], [3.734, 3.728, 6.126], [1.391, 9.642, 10.052], [0.396, 8.59, 7.842], [4.088, 7.032, 8.537], [5.14, 9.681, 7.008], [4.251, 5.845, 7.449], [9.229, 3.174, 14.772], [4.019, 0.846, 12.681], [6.751, 2.987, 12.698], [0.091, 7.378, 10.058], [9.426, 5.908, 11.806], [7.866, 5.01, 7.738], [4.957, 4.532, 6.811], [5.914, 10.472, 8.209], [8.128, 1.918, 10.975], [1.022, 4.642, 8.7], [4.654, 8.32, 7.747], [5.318, 1.908, 10.682], [8.307, 10.435, 9.352], [7.579, 8.41, 8.038], [7.849, 2.363, 8.477], [10.65, 3.704, 14.178], [9.134, 9.117, 5.966], [1.548, 7.612, 14.391], [1.551, 3.405, 7.788], [6.905, 4.044, 10.168], [1.189, 8.236, 9.191], [2.068, 0.106, 14.3], [9.107, 7.206, 10.871], [6.268, 8.878, 10.31], [7.139, 3.821, 8.557], [1.47, 5.524, 11.958], [9.204, 5.132, 5.594], [0.106, 4.86, 11.47], [6.347, 9.361, 5.932], [3.873, 10.435, 6.335], [2.378, 5.007, 9.56], [3.676, 10.374, 13.946], [7.524, 7.031, 5.851], [5.687, 6.709, 12.064], [2.545, 1.448, 10.524], [2.306, 0.413, 6.476], [3.684, 3.367, 12.05], [7.704, 5.474, 6.189], [7.001, 9.549, 9.032], [0.225, 5.644, 5.982], [2.143, 3.384, 6.246], [7.676, 8.526, 6.413], [5.615, 3.677, 8.028], [6.231, 4.824, 5.782], [2.024, 1.841, 5.743], [5.006, 6.636, 9.768], [10.426, 1.392, 9.548], [0.423, 7.21, 5.526], [0.58, 5.734, 7.576], [1.295, 9.807, 5.811], [1.266, 4.502, 5.418], [0.193, 8.676, 6.251], [6.256, 7.272, 10.708], [6.636, 2.761, 11.126], [8.781, 1.445, 9.515], [7.716, 6.777, 10.14], [3.174, 7.554, 14.373], [0.448, 8.193, 20.116], [1.286, 1.151, 15.267], [9.418, 6.662, 22.436], [2.334, 5.228, 18.502], [7.669, 9.414, 24.21], [5.921, 8.125, 23.83], [4.195, 10.162, 20.492], [2.423, 4.142, 22.246], [8.856, 5.792, 16.276], [4.172, 1.732, 24.268], [0.562, 2.897, 20.104], [5.833, 7.621, 18.814], [6.648, 4.088, 15.355], [9.425, 2.883, 23.834], [0.67, 0.298, 22.736], [5.926, 4.133, 22.249], [0.674, 1.732, 24.263], [1.073, 7.098, 17.074], [9.184, 0.351, 18.53], [8.941, 2.995, 18.358], [9.419, 8.126, 23.828], [9.314, 9.39, 20.003], [4.166, 9.416, 24.204], [7.67, 6.974, 24.256], [2.809, 2.591, 18.809], [6.807, 4.92, 18.243], [4.227, 4.925, 20.511], [8.878, 8.263, 18.178], [7.67, 5.542, 22.73], [7.469, 1.563, 18.911], [7.576, 0.137, 20.566], [7.637, 5.44, 20.61], [6.035, 9.261, 20.081], [0.589, 0.135, 20.552], [2.243, 9.406, 20.141], [4.168, 6.976, 24.256], [4.17, 4.171, 24.202], [2.37, 4.026, 20.123], [8.655, 1.957, 13.138], [0.666, 9.417, 24.2], [4.169, 5.545, 22.73], [10.436, 6.818, 15.534], [9.54, 5.658, 18.871], [7.674, 1.73, 24.271], [4.171, 0.298, 22.742], [0.672, 4.172, 24.197], [7.759, 6.744, 18.921], [5.924, 9.384, 22.251], [2.421, 6.664, 22.432], [5.925, 2.88, 23.836], [2.423, 1.412, 22.448], [7.754, 8.094, 20.455], [5.92, 6.658, 22.44], [2.782, 7.674, 19.315], [2.418, 9.388, 22.246], [9.423, 4.137, 22.246], [2.423, 2.884, 23.832], [5.924, 1.409, 22.455], [8.06, 4.06, 16.706], [5.561, 2.394, 19.198], [9.421, 1.412, 22.45], [7.672, 0.295, 22.743], [4.432, 2.692, 16.517], [0.798, 5.343, 20.638], [7.706, 2.887, 20.483], [2.419, 8.128, 23.825], [6.174, -0.134, 18.387], [6.066, 4.115, 20.079], [0.67, 5.547, 22.724], [7.675, 4.17, 24.204], [9.414, 9.387, 22.25], [9.395, 4.046, 20.116], [0.843, 6.632, 18.968], [0.671, 6.976, 24.252], [0.708, 5.054, 14.781], [5.847, 2.299, 14.897], [8.912, 8.532, 11.693], [1.316, 2.6, 14.472], [10.114, 0.798, 12.907], [8.306, 9.95, 16.204], [7.184, 1.9, 16.838], [7.522, 0.881, 14.282], [9.527, 8.416, 14.832], [2.334, -0.077, 18.458], [4.185, 1.082, 17.861], [2.459, 3.915, 16.49], [2.245, 1.498, 16.513], [3.586, 6.184, 13.644], [3.783, 7.931, 15.838], [10.426, 0.661, 15.943], [4.625, 0.297, 15.171], [0.623, 1.558, 18.326], [3.997, 6.867, 17.67], [0.372, 9.117, 12.803], [3.593, 5.49, 11.612], [4.013, 5.304, 16.401], [3.637, 8.843, 13.408]]}, "run_times": ["melt and quench of 2 cells with the learned potential PET-MAD, 64 runs (167 atoms): 2,176 to 5,663 s each on 4 vCPUs (AMD EPYC, Intel Xeon).", "r²SCAN relaxation, 126 runs (167 atoms): 623 to 8,731 s each on 16 vCPUs (AMD EPYC, Intel Xeon).", "HSE06 single point, 4 runs (167 atoms): 1,169 to 1,828 s each on 16 vCPUs (AMD EPYC, Intel Xeon).", "r²SCAN relaxation, with no result as it passed its time limit: 21,604 s on 16 vCPUs (Intel Xeon)."]}